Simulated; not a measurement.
{"property": "XPS core-level shifts at a defect", "host": "4H-SiC", "formula": "SiC", "space_group": "P6_3mc", "defect": "F on a site of C next to Ge on a site of Si", "symbol": "F_C–Ge_Si(+1)", "charge": 1, "series": ["Core-level shifts of F in 4H-SiC", "Core-level shifts of Ge in 4H-SiC", "Core-level shifts of the host's atoms around a guest on a site of C next to Ge on a site of Si in 4H-SiC"], "method": "Every value is calculated by DFT, and not measured, in the plane-wave PAW program VASP 6.6.1. The cell has 160 sites, on a lattice from r²SCAN in our DFT code, with one mean-value k-point, a cutoff of 410 eV, a finer grid for the density than usual and the PAW files C, F, Ge_d_GW and Si_GW. The start is the lowest state of this charge in an earlier search of many sites, shapes and spins, in r²SCAN and HSE06. Its relaxation is in the meta-GGA r²SCAN, as a closed shell. That state's bonds, charges and core levels are used to choose at most three atoms, within 5.5 Å of the defect. On that structure, r²SCAN, the screened hybrid HSE06 and the GGA PBEsol give each one's binding energy as the difference of two total energies (ΔSCF), without and with a whole core hole. Its electron leaves the cell, the valence electrons relax, and the atoms and the other core electrons are held. The hole has no spin, and there is no spin–orbit coupling. Such an energy holds a constant of the PAW file, so only its shift is given, from a reference in the same supercell. Our own code aligns each cell with the perfect one by its far atoms' core levels, and takes out the potential of a charged defect's images, as Kumagai and Oba's point charges (Phys. Rev. B 89, 195205) in the crystal's calculated static permittivity. Bader charges are from critic2, with the smooth valence density summed in the whole density's basins, so they can differ from all-electron ones. The warm-ups start from neutral atoms' density, which in a charged cell draws a harmless warning from VASP's mixer (BRMIX).", "definitions": "A positive shift is to a higher binding energy. It's that between two peaks of one sample, with one Fermi level, in the limit of few defects. A defect that moves the Fermi level also moves all the peaks together, which isn't counted. A charged defect's own potential is counted, with no screening by free carriers or by a nearby defect of the other sign. The initial-state part is from the Kohn–Sham core level in the ground state, and the screening part is the rest, which is negative where the electrons screen the hole better than at the reference. The final state is the one that an SCF with a closed shell reached, and there are no satellites, widths or intensities. Few atoms lie beside a dilute defect, so a shift doesn't show that its peak could be seen. A small v is a vacancy.", "lab_check": "This method missed its lab check, whose mark was a mean miss of 25%. On 36 shifts of a host's atom with one or two known bonds changed, r²SCAN's mean miss was 0.63 eV, or 56% of the measured shifts' mean size (59% in HSE06 and 52% in PBEsol). Of the 34 that were measured at 0.3 eV or more, it gave 33 the right sign and 1 almost no shift, but it gave the smaller shift of Si–H in silicon the wrong sign. All are lines of O, C, Si, Ge or As, so no metal's line was checked, and none was measured at a lone defect in a bulk crystal. They are of the same bond at a surface, at an interface or in a film, where its strain, screening and charge differ. Our shift was too large in 13 of the 14 where our defect was charged (mostly O–H), and too small in 15 of the 22 where it was neutral. On 6 shifts between two forms of a guest, mostly in heavily doped or implanted samples, r²SCAN's mean miss was 2.55 eV (89%), with every sign right. Most of that miss is from two shifts in SiO₂ between forms of opposite charge, which it made about 2.5 times too large.", "known_error": "In our tests in r²SCAN, a cell about twice as large moved 35 shifts at 16 charged defects by a mean 0.02 eV (1.5% of their mean size) and at most 0.08, and 12 shifts at 6 neutral ones by a mean 0.04 eV (6%) and at most 0.15, at a deep defect in silicon. A cutoff of 600 eV with harder PAW files for the light elements moved 20 shifts by a mean 0.01 eV (0.7%). Like atoms' core levels in the perfect cells differ by up to 0.04 eV, and mostly by under 0.01, so a shift of under 0.1 eV means little. Searching 61 defects again, with three times the random moves, found a lower state at 7 of their 183 stable charges (4%).", "lines": [{"line": "F 1s", "atom": "F1", "which": "the defect's own F", "neighbours_in_r²SCAN": "2 Si at 1.79 to 1.80 Å", "Bader_charge_in_r²SCAN_e": -0.99, "against": "the line of F_C(+1) in the same crystal", "shift_eV": {"r²SCAN": 0.0, "HSE06": 0.0, "PBEsol": -0.01}, "agreement_between_methods": "The three methods agree that it's within 0.1 eV of zero. They span 0.01 eV.", "parts_in_r²SCAN_eV": {"initial_state": -0.01, "screening": 0.01}, "alignment_and_images_included_in_r²SCAN_eV": -0.03, "reference_sites_in_r²SCAN": [{"neighbours": "2 Si at 1.79 to 1.80 Å", "Bader_charge_e": -0.99}]}, {"line": "Ge 2p", "atom": "Ge2", "which": "the defect's own Ge", "neighbours_in_r²SCAN": "3 C at 1.95 to 2.05 Å", "Bader_charge_in_r²SCAN_e": 1.03, "against": "the line of Ge_Si(0) in the same crystal", "shift_eV": {"r²SCAN": -0.15, "HSE06": -0.12, "PBEsol": -0.08}, "agreement_between_methods": "The three methods don't settle the sign, as at least one is within 0.1 eV of zero. They span 0.07 eV, or 60% of their mean size.", "parts_in_r²SCAN_eV": {"initial_state": 0.2, "screening": -0.35}, "alignment_and_images_included_in_r²SCAN_eV": 0.33, "reference_sites_in_r²SCAN": [{"neighbours": "4 C at 1.96 Å", "Bader_charge_e": 1.49}]}, {"line": "C 1s", "atom": "C7", "which": "the C whose bonds the defect changes most, or one of several such, which is on or near a site of its own, 2.0 Å from the nearest part of the defect", "neighbours_in_r²SCAN": "3 Si at 1.88 to 1.91 Å and 1 Ge at 2.05 Å", "Bader_charge_in_r²SCAN_e": -2.42, "against": "the line of C on the same kind of site in the perfect crystal", "shift_eV": {"r²SCAN": 0.48, "HSE06": 0.5, "PBEsol": 0.48}, "shift_from_the_mean_line_of_all_its_sites_eV": {"r²SCAN": 0.51, "HSE06": 0.53, "PBEsol": 0.51}, "agreement_between_methods": "The three methods agree on the sign. They span 0.02 eV, or 4% of their mean size.", "parts_in_r²SCAN_eV": {"initial_state": 0.73, "screening": -0.25}, "alignment_and_images_included_in_r²SCAN_eV": 0.3, "reference_sites_in_r²SCAN": [{"share": 0.5, "neighbours": "4 Si at 1.88 to 1.90 Å", "Bader_charge_e": -2.77, "shift_from_the_mean_eV": -0.03}, {"is_this_atom's": true, "share": 0.5, "neighbours": "4 Si at 1.89 Å", "Bader_charge_e": -2.77, "shift_from_the_mean_eV": 0.03}]}], "structure_in_r²SCAN": {"shape": "One F lies 0.88 Å from a 4-fold site of C, with 2 Si at 1.79 to 1.80 Å. One Ge lies on a 4-fold site of Si, with 3 C at 1.95 to 2.05 Å. Those two atoms are 2.54 Å apart. The site of C that holds F is of kind 2 of 2, which has 4 Si at 1.89 Å in the perfect crystal. The site of Si that holds Ge is of kind 2 of 2, which has 4 C at 1.89 to 1.90 Å in the perfect crystal.", "largest_force_eV_per_Å": 0.02, "triplet_above_the_closed_shell_at_this_structure_and_k_point_eV": 2.11, "nearest_and_most_shifted_atoms": {"columns": "atom, x, y and z (Å from the defect's middle), Bader charge (e), and initial-state shift (eV; C 1s, F 1s, Ge 2p and Si 2p) from its own site in the perfect crystal, or for one of the defect's own atoms from its reference", "rows": ["F1 -1.087 -0.200 -0.622 -0.99 -0.01", "Ge2 1.087 0.200 0.623 +1.03 +0.20", "Si3 -0.529 -0.460 -2.305 +2.84 +1.45", "Si4 -2.231 0.518 0.562 +2.81 +1.48", "C5 2.726 -0.566 -0.104 -2.46 +0.37", "C6 1.108 0.376 2.567 -2.46 +0.38", "C7 1.041 2.112 -0.102 -2.42 +0.73", "C8 -2.046 -1.398 -2.678 -2.78 +0.41", "Si9 -0.316 -2.291 0.648 +2.17 +0.57", "C10 -3.607 -0.488 -0.098 -2.78 +0.46", "C11 -0.473 1.322 -2.668 -2.79 +0.43", "C12 -2.030 2.207 -0.098 -2.78 +0.49", "Si13 -3.573 -0.492 -2.005 +2.78 +0.46", "Si14 -2.019 2.191 -2.003 +2.78 +0.47", "Si15 2.684 -2.313 0.548 +2.78 +0.19", "Si16 -0.441 -0.511 3.097 +2.78 +0.39", "C17 -1.930 -3.072 -0.078 -2.70 +0.77", "C18 1.052 -1.369 -2.573 -2.76 +0.81", "C19 -1.982 0.376 2.399 -2.75 +0.86", "Si20 1.083 -1.389 -4.513 +2.75 +0.53"]}, "references": {"F_C(+1)": "One F lies 0.86 Å from a 4-fold site of C, with 2 Si at 1.79 to 1.80 Å. The site of C that holds F is of kind 2 of 2, which has 4 Si at 1.89 Å in the perfect crystal.", "Ge_Si(0)": "One Ge lies on a 4-fold site of Si, with 4 C at 1.96 Å. The site of Si that holds Ge is of kind 2 of 2, which has 4 C at 1.89 to 1.90 Å in the perfect crystal."}, "primitive_cell_Å": ["3.0779 0.0000 0.0000", "-1.5390 2.6655 0.0000", "0.0000 0.0000 10.0772"], "supercell_matrix": [[0, 4, 0], [2, -1, -1], [-5, -2, 0]], "nearest_image_Å": 12.3}, "run_times": ["r²SCAN relaxation in VASP, with core levels and a triplet's single point, 3 runs (160 atoms): 437 to 691 s each on 16 vCPUs (AMD EPYC).", "r²SCAN relaxation of the perfect cell in VASP, with core levels (160 atoms): 178 s on 16 vCPUs (AMD EPYC).", "r²SCAN single point in VASP, and its Bader charges in critic2, 4 runs (160 atoms): 349 to 500 s each on 16 vCPUs (AMD EPYC, Intel Xeon).", "r²SCAN single points without a core hole and with each, in VASP, from a semilocal warm-up, 4 runs (160 atoms): 229 to 927 s each on 16 vCPUs (AMD EPYC, Intel Xeon).", "HSE06 single point without a core hole, in VASP, from a semilocal warm-up, 4 runs (160 atoms): 427 to 761 s each on 16 vCPUs (AMD EPYC, Intel Xeon).", "HSE06 single point with a core hole, in VASP, from a semilocal warm-up, 7 runs (160 atoms): 405 to 735 s each on 16 vCPUs (AMD EPYC, Intel Xeon).", "PBEsol single points without a core hole and with each, in VASP, from a semilocal warm-up, 4 runs (160 atoms): 99 to 347 s each on 16 vCPUs (AMD EPYC, Intel Xeon).", "PBEsol single point without a core hole, in VASP, from a semilocal warm-up (160 atoms): 79 s on 16 vCPUs (AMD EPYC)."]}